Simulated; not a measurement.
{"formula": "C11H7ClO3", "space_group": "P-1", "property": "relaxed structure and formation energy", "method": {"name": "r²SCAN+rVV10", "program": "dft", "known_error": "On molecular and organic crystals with hydrogen in our tests, none with a Hubbard U, it put 14 formation energies 0.1 eV per atom below their measured enthalpies, and made volumes 5% too small, on average. Its competing phases and elements may have used any of our builds. Put on one zero, their energies agreed within 0.13 meV per atom in nine of ten, but about one magnetic run in fifty ended in another state."}, "notes": ["The hull is built from a list of measured and predicted phases of these elements, in the same method. Most of those were relaxed by a learned potential and then loosely by DFT, which in a few left the potential's cell as it was.", "The formation energy leaves out zero-point energy, which matters with so much hydrogen.", "The cohesive energy is relative to free atoms, and not to free molecules.", "An organic compound can lie far above the hull and still keep, since its bonds change only over high barriers.", "The groups are judged by their atoms' distances, and leave out bonds to metals.", "A label such as C1 counts that element's sites, in the structure's order.", "The formation energy is relative to graphite, H₂ molecules, O₂ molecules and Cl₂ molecules.", "Our list of phases has no other structure of this formula, so none was compared.", "In a crystal of molecules, the gap in r²SCAN+rVV10 was typically 35 to 45% narrower than by G₀W₀ in our tests."], "structure": {"cell": {"a": 3.8, "b": 10.915, "c": 10.958, "alpha": 97.16, "beta": 88.58, "gamma": 100.26}, "sites": [["C", "2i", 0.0166, 0.1201, 0.2495], ["C", "2i", 0.0099, 0.7549, 0.7617], ["C", "2i", 0.1028, 0.8724, 0.2771], ["C", "2i", 0.0917, 0.1023, 0.8264], ["C", "2i", 0.1252, 0.3374, 0.3308], ["C", "2i", 0.123, 0.9816, 0.839], ["C", "2i", 0.181, 0.0932, 0.3538], ["C", "2i", 0.2299, 0.3377, 0.9161], ["C", "2i", 0.2667, 0.2043, 0.9201], ["C", "2i", 0.2842, 0.3093, 0.4353], ["C", "2i", 0.3134, 0.1868, 0.4471], ["H", "2i", -0.0493, 0.3477, 0.9117], ["H", "2i", 0.1419, 0.7343, 0.8413], ["H", "2i", 0.2647, 0.9637, 0.9179], ["H", "2i", 0.3557, 0.3705, 0.8324], ["H", "2i", 0.3586, 0.3939, 0.9973], ["H", "2i", 0.387, 0.3835, 0.5071], ["H", "2i", 0.4443, 0.1651, 0.5263], ["O", "2i", 0.1785, 0.7732, 0.296], ["O", "2i", 0.2194, 0.9737, 0.3653], ["O", "2i", 0.4502, 0.1767, 0.9995], ["Cl", "2i", 0.0942, 0.4921, 0.3185]], "relaxed_in": "r²SCAN+rVV10", "before_relaxation": {"source": "a measured one from the Crystallography Open Database", "space_group": "P-1", "cell": {"a": 3.988, "b": 11.01, "c": 11.156, "alpha": 97.08, "beta": 90.24, "gamma": 100.05}, "sites": [["C", "2i", 0.0099, 0.1185, 0.2512], ["C", "2i", 0.0165, 0.758, 0.7582], ["C", "2i", 0.0942, 0.873, 0.2777], ["C", "2i", 0.1042, 0.1016, 0.8241], ["C", "2i", 0.1235, 0.3333, 0.3314], ["C", "2i", 0.1342, 0.9836, 0.8354], ["C", "2i", 0.1795, 0.0924, 0.352], ["C", "2i", 0.2476, 0.3359, 0.9129], ["C", "2i", 0.2789, 0.2038, 0.9166], ["C", "2i", 0.2892, 0.3056, 0.4324], ["C", "2i", 0.3181, 0.1849, 0.4426], ["H", "2i", 0.009, 0.347, 0.916], ["H", "2i", 0.124, 0.7368, 0.8239], ["H", "2i", 0.25, 0.9663, 0.9009], ["H", "2i", 0.336, 0.364, 0.832], ["H", "2i", 0.365, 0.385, 0.976], ["H", "2i", 0.384, 0.371, 0.493], ["H", "2i", 0.44, 0.1652, 0.5082], ["O", "2i", 0.1675, 0.7758, 0.2956], ["O", "2i", 0.2178, 0.9732, 0.3631], ["O", "2i", 0.4545, 0.1763, 0.9946], ["Cl", "2i", 0.093, 0.4868, 0.3203]]}}, "values": {"formation_energy_eV_per_atom": -0.257, "energy_above_hull_meV_per_atom": 261, "cohesive_energy_eV_per_atom": 5.3, "band_gap_eV": 2.42, "gap_is_direct": true, "least_direct_gap_eV": 2.42, "density_g_per_cm3": 1.67, "volume_Å3_per_atom": 10.09, "magnetic_order": "none", "covalent_groups_of_non_metals_per_formula_unit": {"C11H7ClO3": 1}, "dimensions_of_bonding": 0, "is_polar": false, "nearest_neighbours_Å": {"C–H": 1.08, "C–O": 1.21, "C–C": 1.37, "C–Cl": 1.73}, "neighbours": {"C1": "3 C (1 at 1.40 and 2 at 1.41 Å)", "C2, C6, C10 and C11": "1 H at 1.08 to 1.09 Å and 2 C at 1.37 to 1.41 Å (C–C–C 119 to 122°)", "C3": "2 O at 1.21 and 1.39 Å and 1 C at 1.45 Å", "C4": "3 C (1 at 1.37, 1 at 1.45 and 1 at 1.49 Å)", "C5": "2 C at 1.38 and 1.40 Å (121° apart) and 1 Cl at 1.73 Å", "C7 and C9": "1 O at 1.23 to 1.36 Å and 2 C at 1.39 to 1.49 Å", "C8": "3 H at 1.09 Å and 1 C at 1.49 Å", "H1, H2, H3, H4, H5, H6 and H7": "1 C at 1.08 to 1.09 Å", "O1 and O3": "1 C at 1.21 to 1.23 Å", "O2": "2 C at 1.36 and 1.39 Å (123° apart)", "Cl": "1 C at 1.73 Å"}, "lowest_mixture_of_other_formulas": [{"formula": "(H3O)Cl·2H2O", "space_group": "Cc", "share_of_atoms": 0.5, "formation_energy_eV_per_atom": -1.036, "structure_is_from": "the Materials Project"}, {"formula": "C", "share_of_atoms": 0.5}], "energy_above_that_mixture_meV_per_atom": 261}, "measured": ["Measured at 290 K: a = 3.988 Å, b = 11.010 Å, c = 11.156 Å, α = 97.08°, β = 90.24° and γ = 100.05° (Acta Crystallographica E, 2006; COD 2209316). The relaxed volume is 7.3% smaller. In the measured cell, the relaxed fractional coordinates put every atom but H within 0.09 Å of its measured place, and every H within 0.25 Å. A measured place of H is often rough, above all where it was found with X-rays, which hardly see H and put it too near the atom that it is bonded to.", "Measured: volume 10.87 Å³/atom (290 K, diffraction)."], "notes_on_the_results": {"notes": ["DFT reaches this structure both by itself and after a learned potential has taken the relaxation's first steps. No distortion of lower symmetry was looked for, except any that an order of spins or orbitals brings, so the crystal may be unstable against one.", "Its volume ends 7% smaller than in the measured structure from which it began. The calculation leaves out thermal and zero-point expansion.", "The strongest bonds, judged by their lengths, form separate C₁₁H₇O₃Cl groups, and the shortest contact between those is H–O at 2.31 Å. Between atoms other than H it is O–Cl at 3.07 Å.", "No moments survive from a start with parallel spins.", "The band gap is direct, at the zone-boundary point k = (0, 0, 0.5). The conduction bands are as low at the zone-boundary point k = (0, 0.5, −0.5), to within 0.01 eV. Here k is in the reciprocal axes of the conventional cell."]}, "run_times": {"relaxation_and_ground_state": ["The learned potential PET-MAD, first guess at the structure, which DFT may not use (44 atoms): 35 s on 4 vCPUs (AMD EPYC).", "r²SCAN+rVV10 single point, 2 runs (44 atoms, 20 k-points, spin-polarised): 10 to 11 s each on 16 vCPUs (AMD EPYC).", "r²SCAN+rVV10 relaxation, 5 runs (44 atoms): from 9 s (24 k-points, 2 steps) to 25 s (20 k-points, 13 steps) on 16 vCPUs, summing to 84 s.", "r²SCAN+rVV10 single point with band energies, 2 runs (44 atoms, 24 k-points): 11 s (bands at 45 k-points) and 20 s (bands at 105 k-points) on 16 vCPUs (AMD EPYC).", "Together these used 39 vCPU-minutes."]}}